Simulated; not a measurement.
{"formula": "HfB2O5", "space_group": "P2_1/c", "property": "the elastic constants, and the bulk, shear and Young's moduli, in HSE06+D3", "method": {"name": "small strains in HSE06, starting from the crystal as relaxed in HSE06+D3", "program": "dft", "run_in": "HSE06+D3", "as_run": ["The DFT code strained the relaxed crystal in HSE06+D3. Its stresses are corrected for a coarse k-mesh by runs of r²SCAN+rVV10."], "in_general": "The crystal is relaxed in HSE06, with D3 dispersion if its ground state is in HSE06+D3 or has layers, chains or molecules, and strained slightly along each independent direction, in its magnetic order. Each cell's atoms are relaxed on a coarse k-mesh, and r²SCAN's change of stress on a fine one corrects for that, except in magnetic, correlated or nearly gapless insulators. The moduli are Hill's means at 0 K. The DFT code relaxes the crystal and each strained cell's atoms, and gives the stresses. Our own scripts combine them and fit the constants."}, "notes": ["The DFT code strained the relaxed crystal in HSE06+D3. Its stresses are corrected for a coarse k-mesh by runs of r²SCAN+rVV10."], "values": {"bulk_modulus_in_HSE06+D3_in_GPa": 248, "shear_modulus_in_HSE06+D3_in_GPa": 154, "Young's_modulus_in_HSE06+D3_in_GPa": 382}, "structure": {"cell": {"a": 4.36, "b": 6.865, "c": 8.912, "beta": 90.79}, "sites": [["Hf", "4e", 0.0016, 0.113, 0.171], ["B", "4e", 0.4638, 0.087, 0.6661], ["B", "4e", 0.4728, 0.7292, 0.5768], ["O", "4e", 0.2132, 0.5904, 0.8212], ["O", "4e", 0.232, 0.5967, 0.5323], ["O", "4e", 0.3049, 0.1554, 0.8076], ["O", "4e", 0.329, 0.6047, 0.1501], ["O", "4e", 0.3463, 0.2212, 0.5539]], "relaxed_in": "HSE06+D3", "starting_structure": "a calculated one from the Materials Project"}, "notes_on_the_results": {"notes": ["Elastic constants in GPa (atoms relaxed under strains of about 1%, x along a and y in the plane of a and b): C₁₁ = 433, C₁₂ = 151, C₁₃ = 115, C₂₂ = 487, C₂₃ = 162, C₃₃ = 478, C₄₄ = 165, C₅₅ = 145, C₆₆ = 141, C₁₅ = −29.5, C₂₅ = −1.4, C₃₅ = −29.2, C₄₆ = −10.2.", "A polycrystal, by Hill's mean: bulk modulus 248 GPa, shear modulus 154 GPa, Young's modulus 382 GPa, Poisson's ratio 0.24.", "Held at HSE06+D3's lattice and not its own, and with its atoms relaxed, r²SCAN+rVV10 gives a bulk modulus of 256 GPa and a shear modulus of 154 GPa."]}, "run_times": {"this_calculation": ["r²SCAN+rVV10 relaxation in a fixed cell for the elastic constants, 9 runs (32 atoms, 72 k-points): from 20 s (5 steps) to 59 s (6 steps) on 16 vCPUs, summing to 4.6 min.", "HSE06+D3 relaxation in a fixed cell for the elastic constants, 8 runs (32 atoms, 18 k-points): from 20 s to 77 s (both of those: 3 steps) on 16 vCPUs, summing to 5.0 min.", "r²SCAN+rVV10 single point for the elastic constants, 8 runs (32 atoms, 18 k-points): 7 to 8 s each on 4 vCPUs (AMD EPYC), summing to 59 s.", "r²SCAN+rVV10 single point for the elastic constants, 8 runs (32 atoms, 72 k-points): 5 to 17 s each on 16 vCPUs, summing to 67 s.", "Together these used 2.9 vCPU-hours."]}}